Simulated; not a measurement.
{"formula": "BiCr4Se8", "space_group": "R-3m", "property": "magnetic ground state among collinear orders", "method": {"name": "r²SCAN", "program": "dft", "known_error": "On metals of V to Ni other than oxides and halides in our tests, it told rightly whether a magnet has a net moment or is an antiferromagnet in 82 of 96, made strong magnets' net moments 14% too large on average, and gave moments to 13 of 22 that have no magnetic order. Its competing phases and elements may have used any of our builds. Put on one zero, their energies agreed within 0.13 meV per atom in nine of ten, but about one magnetic run in fifty ended in another state."}, "notes": ["The moments are spins alone, and a site's is that within a sphere whose radius is about 0.4 of its atom's shortest bond.", "A label such as Cr1 counts that element's sites, in the structure's order.", "The values with spin–orbit coupling rest on a further run, with no atom moved and the spins started along c. All the others leave it out.", "The polarisation is averaged over about 0.1 eV.", "Moments that are too large can reverse the polarisation's sign, as they do in iron.", "In our tests r²SCAN made most magnetic metals' net moments too large, a few by over half. A weak moment can be several times too large, and even a large one may not be real.", "Without a U, r²SCAN can turn an insulating sulfide or selenide with moments into a metal, as r²SCAN did GaV₄S₈ in our tests, though most such metals had no gap in HSE06 either."], "caution": "Some of these results are doubtful; see the notes after them.", "values": {"magnetic_order": "ferromagnetic", "kind_of_order_is_decided_in_this_method": true, "net_moment_μB_per_formula_unit": 11.05, "magnetisation_T": 0.41, "site_moments_μB": {"Bi": 0.04, "Cr1": 3.02, "Cr2": 2.89, "Se1": -0.23, "Se2": -0.15}, "spin_polarisation_at_fermi_level_percent": 82, "with_spin_orbit": {"sizes_of_spin_moments_μB": {"Cr": {"from": 2.88, "to": 3.04}, "Se": 0.17}, "net_spin_moment_μB_per_formula_unit": 11.11}, "without_it_on_the_same_k_points": {"sizes_of_spin_moments_μB": {"Cr": {"from": 2.88, "to": 3.04}, "Se": 0.16}, "net_spin_moment_μB_per_formula_unit": 11.24}, "list_of_orders": [{"order": "parallel spins", "energy_meV_per_magnetic_atom": 0}, {"order": "spins opposed in none of the Cr1–Cr2 pairs at 3.64 Å, none of the Cr2–Cr2 pairs at 3.64 Å and half of the Cr1–Cr2 pairs at 7.12 Å", "energy_meV_per_magnetic_atom": 10.5}, {"order": "spins opposed in none of the Cr1–Cr2 pairs at 3.64 Å, none of the Cr2–Cr2 pairs at 3.64 Å and all of the Cr1–Cr2 pairs at 7.12 Å", "energy_meV_per_magnetic_atom": 17.5}, {"order": "spins opposed in all of the Cr1–Cr2 pairs at 3.64 Å, none of the Cr2–Cr2 pairs at 3.64 Å and none of the Cr1–Cr2 pairs at 7.12 Å", "energy_meV_per_magnetic_atom": 34}]}, "structure": {"cell": {"a": 7.277, "c": 20.415}, "sites": [["Bi", "3a", 0, 0, 0], ["Cr", "3b", 0, 0, 0.5], ["Cr", "9d", 0.5, 0, 0.5], ["Se", "6c", 0, 0, 0.2369], ["Se", "18h", 0.1669, 0.8331, 0.0971]], "relaxed_in": "r²SCAN", "starting_structure": "a calculated one from the Alexandria database"}, "ground_state": {"method": "r²SCAN", "program": "dft", "energy_above_hull_meV_per_atom": 62}, "notes_on_the_results": {"notes": ["By their coarse meshes of k-points, the list's energies can be several meV off.", "This is the lowest state found from ten collinear starts. The list's distances and energies, per Cr, are from rougher runs with fewer k-points, on the structure relaxed from parallel spins. With the two compared states relaxed and with the full k-points, the best other state of short period (spins opposed in none of the Cr1–Cr2 pairs at 3.64 Å, none of Cr2–Cr2 at 3.64 Å and all of Cr1–Cr2 at 7.12 Å) lies 17.4 meV per Cr higher. An order that turns over less often, as with two layers up and two down, or unevenly, as with one spin in four, lies closer to parallel spins, at +10.5 meV per Cr with the full k-points, but isn't counted as the best other state. The list leaves out further states, from +39 up.", "The minority spin has a gap of 1.14 eV, with the Fermi level within 0.05 eV of its lower edge."]}}